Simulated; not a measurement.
{"material": "amorphous SiO₂/largely crystalline HfO₂ with an oxide layer of Te, at 10.9×10¹⁴ cations/cm²", "family": "thinner and thicker dipole layers between amorphous silica and largely crystalline hafnia", "design": {"dopant": "Te", "codopant": null, "share": 50, "cations": 12}, "added_cations_1e14_per_cm2": {"Te": 10.88}, "method": "Learned potentials made this structure. NEP89 quenched the two films, and PET-MAD relaxed them, and then, with every mass set to 25 u, melted the middle of the stack at 5000 K, held it at 3200 K for 4.5 ps, cooled it to 1400 K in 9 ps and then to 100 K, and relaxed it. r²SCAN at 500 eV (PAW, Γ point, dipole correction) then relaxed it for up to 12 steps, towards 0.12 eV/Å. Atoms tagged 0 stayed where the potentials put them, and those tagged 2 moved as one body. The undoped stacks' and crystalline oxides' values were calculated beforehand in the DFT code, with the same PAW files. A threshold shift is the vacuum step of a blank, which is the same stack with a layer of HfO₂, less this stack's. The blank's layer has as many cations as this one. What HSE06 adds to the blank is taken from a blank with eight. No cell was tested for whether bonds still join the silica to the hafnia.", "check_against_measurements": "At this dose the method failed its check. With La, Al and Y, mean shifts from the blank were 0.37 V off, where predicting no shift gives 0.29, though the three came out in the measured order. From the stack with no layer, which wasn't the check's zero, they were 0.20 V off. The measured values were interpolated or scaled from other doses, and the other elements and quantities are unchecked at this one. No measured shift was compared for Te.", "limits": "There is no silicon channel, gate metal or fixed charge, and the layer was put at the interface by hand. The potentials have no explicit long-range electrostatics. PET-MAD's energies favour large dipoles more than r²SCAN's do, so it probably exaggerates differences between layers. The slab's free faces can set its gap. The melt's height is fixed by an assumed volume for each oxide, which the added thickness mostly repeats.", "note": "This is one small glass. Its step scatters from glass to glass by 0.6 to 1.2 V, depending on the layer, so only the mean of many is a prediction. A state's shares are as the DFT code divides it among the atoms, and another division would give other shares.", "zero_of_the_shifts": "The blank only adds HfO₂ to HfO₂, which should shift nothing, yet its vacuum step lies 0.41 ± 0.05 V from that of the stack with no layer, for an unknown cause. So the zero of these shifts is unsure by about that much, and those from the blank were mostly more negative than the measured ones.", "threshold_shift_of_all_cells_V": {"mean": -0.941, "standard_error": 0.08, "cells": 128, "mean_from_the_stack_with_no_layer": -0.531}, "r2SCAN": {"vacuum_step_hafnia_less_silica_eV": -0.371, "slab_gap_eV": 2.371, "highest_filled_state_shares": {"Si": 0.0, "O": 0.94, "Hf": 0.05, "Te": 0.01}, "lowest_empty_state_shares": {"Si": 0.05, "O": 0.46, "Hf": 0.0, "Te": 0.49}, "threshold_shift_V": -0.993, "largest_force_left_eV_per_angstrom": 0.102, "dopants": {"Te": {"effective_coordination_number": 3.2, "oxygen_bond_angstrom": 1.915, "share_of_its_oxygens_on_Si": 0.41, "share_of_its_oxygens_on_Hf": 0.32}}, "Si_O_Si_bridges": 39, "oxygens_on_one_Si": 19, "O_O_bonds": 0}, "structure_from_the_learned_potentials": {"cell_angstrom": [10.5, 10.5, 32.0], "elements": "Si O O O O Si Si O O O Si O Si O O Si Si O Si Si O O O O O O O Si O O Si O O O O O O O Si O Si Si O O Si O Si O O O O Si O O O O Si O O O Si O O Si O O Si O O Si Si Si O O O O Hf O O Hf Hf O O O O O Hf O O O O O Hf O O O Hf O O O O O O Hf O O Hf Hf Hf O O O O O Hf O O Hf Hf Hf O O Hf O O Hf O O O O Hf Hf O O Hf O Hf O Hf Hf O Hf Hf O O O O O Te Te Te Te O O O O O O O O Te O O Te Te O O O O O O Te O Te Te O O Te O Te", "tags": "111110100100100011010101010011010011110010011010100100100001111001011011112111211211121112121122212211112122121221111112222221212122112222122222111111111111111111111111111111111111", "positions_angstrom": [[2.186, 1.375, 19.418], [9.437, 8.619, 10.502], [3.131, 9.028, 15.376], [7.643, 7.151, 10.887], [7.031, 1.548, 13.341], [1.683, 9.349, 6.02], [9.147, 7.053, 9.879], [3.358, 4.165, 8.616], [4.925, 0.256, 5.778], [9.998, 6.128, 14.078], [9.61, 0.079, 6.204], [5.833, 0.377, 8.244], [4.482, 2.287, 11.081], [0.012, 7.313, 8.896], [5.95, 8.423, 5.448], [5.747, 9.278, 8.514], [9.028, 2.185, 9.947], [5.571, 5.778, 9.85], [7.364, 8.308, 6.292], [6.033, 0.3, 12.956], [2.105, 6.207, 7.863], [8.006, 5.75, 15.725], [8.967, 1.576, 6.026], [3.628, 3.277, 12.076], [4.511, 8.769, 7.569], [5.372, 8.618, 9.935], [7.072, 8.589, 7.876], [4.584, 9.181, 5.975], [9.472, 0.736, 10.425], [9.065, 8.047, 15.852], [1.116, 0.447, 8.325], [5.057, 0.975, 11.83], [8.209, 4.13, 6.716], [3.106, 8.949, 5.297], [8.626, 3.535, 13.897], [6.592, 4.207, 12.38], [8.131, 2.63, 11.254], [6.841, 9.508, 12.342], [8.014, 2.541, 6.948], [8.266, 6.064, 8.617], [8.7, 6.898, 14.792], [0.682, 6.831, 7.492], [0.907, 7.991, 6.413], [0.436, 9.88, 12.191], [6.97, 7.867, 12.21], [1.533, 2.036, 8.31], [10.365, 9.9, 10.656], [8.243, 2.182, 8.52], [1.608, 4.968, 10.262], [2.145, 10.183, 7.332], [6.48, 2.259, 6.541], [6.607, 2.95, 18.12], [10.131, 0.107, 7.762], [10.202, 5.732, 6.836], [5.282, 10.311, 14.309], [7.892, 6.78, 6.123], [8.597, 5.654, 7.067], [3.987, 2.076, 7.35], [8.492, 9.428, 5.885], [9.685, 5.81, 10.845], [0.179, 4.551, 10.835], [3.41, 6.705, 10.072], [10.124, 3.359, 9.858], [5.31, 1.259, 6.982], [0.48, 10.253, 5.326], [3.447, 1.832, 9.942], [3.064, 2.584, 8.548], [1.183, 10.19, 9.752], [5.41, 7.261, 12.047], [2.675, 5.5, 9.183], [4.912, 7.147, 10.484], [7.654, 2.944, 12.799], [0.32, 2.644, 22.559], [5.555, 10.464, 21.001], [1.975, 9.23, 24.889], [8.867, 5.304, 21.074], [7.261, 9.338, 21.279], [3.667, 7.756, 22.394], [8.973, 9.23, 24.888], [2.047, 6.61, 22.534], [3.845, 4.005, 21.406], [3.725, 8.904, 26.702], [9.043, 8.087, 21.008], [2.033, 5.074, 13.968], [0.3, 0.165, 22.983], [1.97, 1.257, 24.688], [0.092, 4.193, 21.258], [2.377, 0.924, 13.738], [3.8, 5.333, 23.078], [5.474, 3.978, 24.888], [7.235, 0.046, 23.002], [8.975, 3.982, 24.891], [5.37, 6.794, 22.567], [9.369, 9.861, 17.957], [3.724, 1.211, 26.642], [0.223, 6.463, 26.652], [3.726, 10.343, 25.171], [5.001, 2.734, 17.809], [7.224, 6.462, 26.647], [1.975, 3.982, 24.886], [1.999, 4.906, 21.408], [0.505, 4.819, 16.418], [3.657, 0.158, 23.019], [5.43, 1.342, 22.538], [0.227, 3.652, 26.701], [7.153, 7.87, 22.721], [5.474, 7.757, 26.278], [0.223, 10.345, 25.172], [4.884, 9.674, 19.176], [7.223, 3.652, 26.703], [0.088, 5.388, 23.011], [0.223, 8.905, 26.701], [8.972, 1.258, 24.691], [7.33, 2.547, 22.714], [7.186, 3.983, 21.281], [8.786, 0.201, 20.917], [5.464, 2.748, 21.051], [9.068, 1.461, 22.511], [8.871, 6.646, 22.612], [8.973, 7.758, 26.278], [8.975, 6.509, 24.694], [3.725, 6.462, 26.65], [5.473, 2.506, 26.277], [5.472, 1.257, 24.691], [0.224, 1.212, 26.644], [2.095, 1.423, 22.667], [7.222, 8.903, 26.702], [5.508, 5.308, 21.192], [5.472, 6.505, 24.694], [3.72, 2.668, 22.944], [8.974, 2.506, 26.277], [1.973, 7.759, 26.282], [5.358, 5.505, 16.81], [7.269, 5.302, 23.045], [0.224, 5.097, 25.179], [5.475, 9.228, 24.886], [3.725, 5.095, 25.176], [7.225, 1.21, 26.648], [9.202, 1.192, 19.1], [7.225, 5.094, 25.176], [1.973, 6.509, 24.697], [1.974, 2.506, 26.274], [7.225, 10.344, 25.174], [3.724, 3.652, 26.702], [7.672, 7.341, 13.589], [9.024, 2.738, 20.708], [0.289, 3.935, 12.319], [0.653, 0.953, 19.588], [6.421, 4.7, 15.502], [0.314, 8.884, 21.231], [6.873, 4.555, 10.426], [0.594, 0.632, 13.612], [9.74, 2.614, 17.736], [7.015, 4.103, 19.16], [1.865, 0.199, 16.891], [4.274, 3.506, 14.825], [7.182, 3.354, 16.586], [0.356, 9.612, 14.777], [4.557, 7.853, 18.303], [7.482, 7.251, 18.06], [3.937, 0.319, 15.698], [3.758, 4.657, 19.342], [5.614, 3.111, 10.208], [9.807, 4.494, 17.856], [0.146, 4.324, 14.264], [1.375, 7.425, 20.676], [0.551, 4.476, 19.26], [4.949, 10.284, 17.192], [6.969, 9.574, 19.056], [0.268, 7.92, 22.896], [5.815, 7.853, 20.533], [1.396, 9.032, 16.286], [3.144, 0.075, 19.45], [5.815, 6.589, 18.949], [3.462, 3.895, 17.692], [2.526, 2.26, 20.765], [2.422, 2.367, 18.135], [3.786, 4.621, 13.441], [7.298, 1.574, 18.494], [7.778, 9.051, 17.306]]}, "structure_after_r2SCAN": {"cell_angstrom": [10.5, 10.5, 32.0], "elements": "Si O O O O Si Si O O O Si O Si O O Si Si O Si Si O O O O O O O Si O O Si O O O O O O O Si O Si Si O O Si O Si O O O O Si O O O O Si O O O Si O O Si O O Si O O Si Si Si O O O O Hf O O Hf Hf O O O O O Hf O O O O O Hf O O O Hf O O O O O O Hf O O Hf Hf Hf O O O O O Hf O O Hf Hf Hf O O Hf O O Hf O O O O Hf Hf O O Hf O Hf O Hf Hf O Hf Hf O O O O O Te Te Te Te O O O O O O O O Te O O Te Te O O O O O O Te O Te Te O O Te O Te", "tags": "111110100100100011010101010011010011110010011010100100100001111001011011112111211211121112121122212211112122121221111112222221212122112222122222111111111111111111111111111111111111", "positions_angstrom": [[2.309, 1.281, 19.21], [9.395, 8.631, 10.449], [3.243, 8.909, 15.286], [7.644, 7.117, 10.854], [7.042, 1.507, 13.273], [1.683, 9.349, 6.02], [9.136, 7.039, 9.868], [3.358, 4.165, 8.616], [4.925, 0.256, 5.778], [10.039, 6.01, 13.97], [9.61, 0.079, 6.204], [5.833, 0.377, 8.244], [4.495, 2.227, 11.036], [0.012, 7.313, 8.896], [5.95, 8.423, 5.448], [5.747, 9.278, 8.514], [9.065, 2.19, 9.92], [5.554, 5.725, 9.884], [7.364, 8.308, 6.292], [6.058, 0.25, 12.889], [2.105, 6.207, 7.863], [8.05, 5.662, 15.626], [8.967, 1.576, 6.026], [3.665, 3.226, 12.026], [4.511, 8.769, 7.569], [5.386, 8.597, 9.924], [7.072, 8.589, 7.876], [4.584, 9.181, 5.975], [9.514, 0.744, 10.386], [9.17, 7.931, 15.753], [1.116, 0.447, 8.325], [5.086, 0.91, 11.753], [8.209, 4.13, 6.716], [3.106, 8.949, 5.297], [8.617, 3.505, 13.874], [6.612, 4.164, 12.313], [8.17, 2.62, 11.221], [6.888, 9.466, 12.298], [8.014, 2.541, 6.948], [8.266, 6.064, 8.617], [8.772, 6.794, 14.698], [0.682, 6.831, 7.492], [0.907, 7.991, 6.413], [0.42, 9.852, 12.155], [6.994, 7.824, 12.182], [1.533, 2.036, 8.31], [10.363, 9.88, 10.626], [8.243, 2.182, 8.52], [1.624, 4.971, 10.271], [2.145, 10.183, 7.332], [6.48, 2.259, 6.541], [6.721, 2.811, 17.939], [10.131, 0.107, 7.762], [10.202, 5.732, 6.836], [5.3, 10.246, 14.223], [7.892, 6.78, 6.123], [8.597, 5.654, 7.067], [3.987, 2.076, 7.35], [8.492, 9.428, 5.885], [9.693, 5.8, 10.832], [0.185, 4.542, 10.814], [3.419, 6.711, 10.052], [10.135, 3.38, 9.796], [5.31, 1.259, 6.982], [0.48, 10.253, 5.326], [3.442, 1.789, 9.913], [3.064, 2.584, 8.548], [1.19, 10.157, 9.731], [5.423, 7.244, 12.038], [2.675, 5.5, 9.183], [4.923, 7.128, 10.479], [7.678, 2.905, 12.759], [0.487, 2.502, 22.359], [5.713, 10.326, 20.825], [2.153, 9.086, 24.683], [9.054, 5.171, 20.862], [7.438, 9.206, 21.099], [3.855, 7.628, 22.22], [9.152, 9.086, 24.682], [2.236, 6.485, 22.347], [4.017, 3.886, 21.203], [3.903, 8.76, 26.496], [9.222, 7.966, 20.806], [2.061, 4.983, 13.911], [0.471, 0.009, 22.754], [2.149, 1.113, 24.482], [0.285, 4.058, 21.075], [2.356, 0.884, 13.663], [3.983, 5.201, 22.868], [5.652, 3.834, 24.682], [7.416, -0.087, 22.795], [9.153, 3.838, 24.685], [5.554, 6.655, 22.383], [9.478, 9.762, 17.774], [3.902, 1.067, 26.436], [0.401, 6.319, 26.446], [3.904, 10.199, 24.965], [5.107, 2.626, 17.654], [7.403, 6.318, 26.441], [2.154, 3.838, 24.68], [2.172, 4.786, 21.216], [0.503, 4.814, 16.269], [3.828, 0.028, 22.804], [5.597, 1.213, 22.346], [0.405, 3.508, 26.495], [7.341, 7.737, 22.532], [5.652, 7.614, 26.072], [0.401, 10.201, 24.966], [5.008, 9.576, 19.034], [7.401, 3.508, 26.497], [0.262, 5.252, 22.801], [0.402, 8.762, 26.495], [9.15, 1.114, 24.485], [7.511, 2.418, 22.513], [7.361, 3.852, 21.09], [8.934, 0.082, 20.704], [5.634, 2.614, 20.861], [9.236, 1.324, 22.318], [9.051, 6.509, 22.411], [9.152, 7.614, 26.072], [9.154, 6.365, 24.488], [3.904, 6.318, 26.444], [5.652, 2.362, 26.071], [5.65, 1.113, 24.485], [0.402, 1.068, 26.438], [2.275, 1.29, 22.471], [7.4, 8.759, 26.496], [5.685, 5.182, 20.983], [5.65, 6.361, 24.488], [3.88, 2.535, 22.732], [9.152, 2.363, 26.071], [2.151, 7.615, 26.075], [5.441, 5.375, 16.638], [7.447, 5.17, 22.831], [0.403, 4.953, 24.972], [5.653, 9.084, 24.68], [3.903, 4.952, 24.97], [7.403, 1.067, 26.442], [9.329, 1.106, 18.912], [7.403, 4.95, 24.97], [2.151, 6.365, 24.491], [2.152, 2.363, 26.068], [7.404, 10.201, 24.968], [3.902, 3.509, 26.495], [7.716, 7.279, 13.535], [9.194, 2.608, 20.502], [0.289, 3.865, 12.264], [0.776, 0.86, 19.359], [6.521, 4.582, 15.355], [0.486, 8.754, 21.043], [6.859, 4.491, 10.385], [0.596, 0.513, 13.638], [9.819, 2.572, 17.554], [7.167, 3.955, 18.973], [1.927, 0.006, 16.8], [4.275, 3.354, 14.749], [7.272, 3.23, 16.411], [0.516, 9.388, 14.663], [4.671, 7.741, 18.18], [7.607, 7.172, 17.887], [3.988, 0.223, 15.617], [3.888, 4.535, 19.16], [5.628, 3.044, 10.148], [9.881, 4.432, 17.757], [0.202, 4.226, 14.227], [1.571, 7.314, 20.506], [0.71, 4.364, 19.052], [5.06, 10.189, 17.041], [7.086, 9.456, 18.872], [0.433, 7.795, 22.701], [5.984, 7.718, 20.363], [1.523, 8.838, 16.186], [3.276, -0.013, 19.272], [5.964, 6.506, 18.786], [3.591, 3.793, 17.517], [2.65, 2.169, 20.549], [2.557, 2.245, 17.905], [3.814, 4.524, 13.426], [7.407, 1.424, 18.288], [7.889, 8.969, 17.138]]}, "run_times": ["melt and quench of 2 cells with the learned potential PET-MAD, 64 runs (180 atoms): 2,871 to 10,060 s each on 4 vCPUs (AMD EPYC, Intel Xeon).", "r²SCAN relaxation, 128 runs (180 atoms): 181 to 1,734 s each on 16 vCPUs (AMD EPYC, Intel Xeon).", "HSE06 single point, 4 runs (180 atoms): 1,315 to 2,470 s each on 16 vCPUs (Intel Xeon)."]}